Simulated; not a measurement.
{"case": "Bi in place of P at the interface of In₀.₅Al₀.₅P on In₀.₅Ga₀.₅P(001)", "method": "The results below are calculated by density functional theory, and not measured. Each follows the name of its functional. The learned potential PET-MAD relaxed 72 starting structures. From its lowest and displacements of the best, r²SCAN in our DFT code (PAW, 500 eV, Gaussian smearing of 0.1 eV) relaxed 18 to 0.02 eV/Å on a shifted 3×3 k-mesh, and gave the listed sites' values on 7×7. The cell keeps the clean superlattice's size. HSE06, also in our DFT code, ran on the whole cell at r²SCAN's structures. Its value is its difference from r²SCAN on 3×3, added to r²SCAN's. Taking that on 2×2 instead moves the energies and shifts that are given by up to 0.01 eV. Band edges are the bulk crystal's in the same functional, placed in the cell by the potential at its atoms. For the lower density, only each region's lowest site, and any undistorted rival of a distorted one, were relaxed again by r²SCAN in a wider cell, with spin where they had it and values on 4×4. The meshes leave a change of under about 0.03 eV between the densities unresolved. A site has spin only where a moment is given. Nothing has spin–orbit coupling.", "check_against_measurements": "Eight partition energies, of B, P and As between Si or Ge and SiGe and of Be and Zn at junctions on GaAs and InP, were compared with values worked out from measured concentrations, after scaling to the measured alloy where that differed. r²SCAN had the preferred side right in all eight and missed them by 0.05 eV (root mean square), and HSE06 by 0.07 eV, against 0.12 eV for guessing no preference. Arsenic was tested only against Ge, and the values on Si are means over two ordered alloys, of which that with 25% Ge gave P no preference. No measurement tested the segregation energies to the interface itself, the shifts, the offsets, any interstitial, any other dopant or host, or any other sort of junction.", "numerical_checks": "In 13 cases at such junctions, r²SCAN single points in VASP came within 0.02 eV of our DFT code's for one segregation energy each and any shift, and a finer k-mesh moved those by up to 0.02 eV. A longer search found no lower site for that energy. In eight more, with Li, Na, Cu, Br, Tl, Pb, Sc and Cd, r²SCAN in VASP came within 0.03 eV.", "limits": "This is one ordered interface at 0 K, with one dopant atom in each cell. It has no steps, dislocations, vacancies, clusters or second phases, which can dominate a real sample, and nothing tests whether so much of the dopant would dissolve.", "interface": "Calculated figures here are r²SCAN's, unless another method is named. The cell is a coherent (001) superlattice of 28 Å of In₀.₅Ga₀.₅P and 28 Å of In₀.₅Al₀.₅P, in the zinc-blende structure, at r²SCAN's lattice constant of In₀.₅Ga₀.₅P (a = 5.679 Å). The In₀.₅Al₀.₅P is compressed by 0.1% in the plane. The In₀.₅Ga₀.₅P is an ordered stand-in for the random alloy, in which every P has two In and two Ga neighbours. Its cations have the CuAu order, along an axis in the interface's plane. The In₀.₅Al₀.₅P is an ordered stand-in for the random alloy, in which every P has two In and two Al neighbours. Its cations have the CuAu order, along an axis in the interface's plane. The two crystals share a plane of P at each interface, which is counted with the crystal below it. The atoms and the period were relaxed in r²SCAN from the ideal lattice's sites. No intermixed or stepped interface was tried, and there are no dislocations.", "definitions": "The segregation energy is that of the cell with Bi on the lowest site found at the interface, less that with it on the lowest found in one side's interior, both in place of P. It is negative where the dopant prefers the interface, which reaches from about 3.5 Å under the boundary to 3.6 Å over it. The boundary is the height at which In₀.₅Ga₀.₅P, below, meets In₀.₅Al₀.₅P. The energies in sites count from that lowest site at the interface. Every cell is neutral and has one dopant, so in an interior too the dopants form a sheet. Its carriers can pass to the other side, 1 to 2 nm away, so that reference isn't a bulk crystal's at a set Fermi level. The shift is the rise that the dopant gives to the bands of In₀.₅Al₀.₅P against those of In₀.₅Ga₀.₅P, from the electrostatic potential at each side's deep atoms, followed along its slope to the boundary. Only one of the cell's two interfaces is doped. An offset is the edge of In₀.₅Al₀.₅P less that of In₀.₅Ga₀.₅P. It wasn't tried in place of In, Ga or Al or as an interstitial, where it may lie lower.", "dopant_density_in_1e14_per_cm2": 1.55, "segregation_energy_eV": {"from the interior of In₀.₅Ga₀.₅P": {"r2SCAN": 0.0, "HSE06": 0.0}, "from the interior of In₀.₅Al₀.₅P": {"r2SCAN": -0.22, "HSE06": -0.19}}, "band_offset_shift_eV": {"r2SCAN": 0.0, "HSE06": 0.0}, "lowest_site_at_the_interface": {"relaxed_in": "r2SCAN", "place": "the third atomic layer of In₀.₅Ga₀.₅P", "sort": "in place of P", "height_over_the_boundary_A": -2.8, "neighbours": "2 Ga at 2.63 Å and 2 In at 2.75 Å", "replaces_atom": 69}, "partition_energy_eV": {"inside In₀.₅Al₀.₅P less inside In₀.₅Ga₀.₅P": {"r2SCAN": 0.22, "HSE06": 0.2}}, "band_offsets_eV": {"r2SCAN": {"clean": {"valence": -0.23, "conduction": 0.32}, "doped": {"valence": -0.23, "conduction": 0.32}}, "HSE06": {"clean": {"valence": -0.23, "conduction": 0.28}, "doped": {"valence": -0.23, "conduction": 0.28}}}, "at_a_lower_density_in_r2SCAN": {"dopant_density_in_1e14_per_cm2": 0.78, "segregation_energy_eV": {"from the interior of In₀.₅Ga₀.₅P": 0.0, "from the interior of In₀.₅Al₀.₅P": -0.22}, "band_offset_shift_eV": 0.0, "neighbours_at_the_interface": "2 Ga at 2.65 Å and 2 In at 2.77 Å"}, "sites": [{"relaxed_in": "r2SCAN", "place": "the interior of In₀.₅Ga₀.₅P", "sort": "in place of P", "height_over_the_boundary_A": -14.2, "neighbours": "2 Ga at 2.63 Å and 2 In at 2.75 Å", "replaces_atom": 37, "counts_as_the_interface": false, "energy_eV": {"r2SCAN": 0.0, "HSE06": 0.0}}, {"relaxed_in": "r2SCAN", "place": "the seventh atomic layer of In₀.₅Ga₀.₅P", "sort": "in place of P", "height_over_the_boundary_A": -8.5, "neighbours": "2 Ga at 2.63 Å and 2 In at 2.75 Å", "replaces_atom": 53, "counts_as_the_interface": false, "energy_eV": {"r2SCAN": 0.0}}, {"relaxed_in": "r2SCAN", "place": "the third atomic layer of In₀.₅Ga₀.₅P", "sort": "in place of P", "height_over_the_boundary_A": -2.8, "neighbours": "2 Ga at 2.63 Å and 2 In at 2.75 Å", "replaces_atom": 69, "counts_as_the_interface": true, "energy_eV": {"r2SCAN": 0.0, "HSE06": 0.0}, "band_offset_shift_eV": {"r2SCAN": 0.0, "HSE06": 0.0}}, {"relaxed_in": "r2SCAN", "place": "the first atomic layer of In₀.₅Ga₀.₅P", "sort": "in place of P", "height_over_the_boundary_A": 0.0, "neighbours": "1 Ga at 2.63 Å, 1 Al at 2.64 Å and 2 In at 2.75 Å", "replaces_atom": 77, "counts_as_the_interface": true, "energy_eV": {"r2SCAN": 0.11, "HSE06": 0.1}, "band_offset_shift_eV": {"r2SCAN": 0.0, "HSE06": 0.0}}, {"relaxed_in": "r2SCAN", "place": "the second atomic layer of In₀.₅Al₀.₅P", "sort": "in place of P", "height_over_the_boundary_A": 2.8, "neighbours": "2 Al at 2.64 Å and 2 In at 2.75 Å", "replaces_atom": 85, "counts_as_the_interface": true, "energy_eV": {"r2SCAN": 0.21}, "band_offset_shift_eV": {"r2SCAN": 0.0}}, {"relaxed_in": "r2SCAN", "place": "the interior of In₀.₅Al₀.₅P", "sort": "in place of P", "height_over_the_boundary_A": 14.2, "neighbours": "2 Al at 2.64 Å and 2 In at 2.76 Å", "replaces_atom": 117, "counts_as_the_interface": false, "energy_eV": {"r2SCAN": 0.22, "HSE06": 0.19}}], "change_in_an_electrons_potential_energy": {"about": "In r²SCAN, with the dopant on that lowest site: the median over the other atoms in slices of 4 Å, against the deep atoms of In₀.₅Ga₀.₅P.", "height_over_the_boundary_A": [-26, -22, -18, -14, -10, -6, -1, 2, 6, 10, 14, 18, 22, 26, 28], "eV": [0.0, 0.0, 0.0, 0.0, 0.0, -0.02, -0.01, -0.01, 0.0, 0.0, 0.0, 0.0, 0.0, 0.0, 0.0]}, "structures": {"about": "Cartesian positions in Å, both relaxed in r²SCAN. The doped one has the lowest site at the interface, and began from PET-MAD's relaxed structure. Atoms count from 1.", "cell": [[8.032, 0.0, 0.0], [0.0, 8.032, 0.0], [0.0, 0.0, 56.7948]], "boundary_z": 27.65, "clean": ["In 0.000 -0.001 0.709", "In 4.016 4.017 0.709", "Ga 4.015 0.001 0.718", "Ga 0.000 4.015 0.718", "P 2.092 -0.088 2.131", "P 6.108 3.928 2.131", "P 5.939 0.087 2.131", "P 1.923 4.103 2.131", "In 2.006 2.008 3.546", "In 6.024 6.024 3.546", "Ga 2.008 6.024 3.549", "Ga 6.022 2.008 3.549", "P 4.099 1.923 4.965", "P 0.085 5.938 4.965", "P 3.931 6.111 4.965", "P -0.088 2.094 4.965", "In -0.001 0.000 6.382", "In 4.013 4.017 6.383", "Ga 4.015 0.001 6.382", "Ga -0.002 4.016 6.383", "P 2.093 -0.084 7.800", "P 6.108 3.932 7.800", "P 5.936 0.088 7.800", "P 1.920 4.103 7.800", "In 2.003 2.009 9.218", "In 6.021 6.026 9.218", "Ga 2.006 6.026 9.217", "Ga 6.019 2.010 9.217", "P 4.098 1.927 10.635", "P 0.083 5.941 10.635", "P 3.927 6.114 10.635", "P -0.090 2.097 10.635", "In -0.005 0.003 12.053", "In 4.010 4.020 12.053", "Ga 4.011 0.005 12.052", "Ga -0.005 4.019 12.052", "P 2.089 -0.079 13.470", "P 6.104 3.936 13.470", "P 5.933 0.092 13.470", "P 1.916 4.108 13.471", "In 2.001 2.014 14.888", "In 6.017 6.030 14.887", "Ga 2.002 6.031 14.888", "Ga 6.017 2.014 14.887", "P 4.095 1.931 16.305", "P 0.079 5.945 16.305", "P 3.924 6.118 16.305", "P -0.093 2.101 16.305", "In -0.006 0.007 17.723", "In 4.009 4.025 17.724", "Ga 4.009 0.009 17.723", "Ga -0.008 4.023 17.723", "P 2.088 -0.077 19.141", "P 6.103 3.939 19.141", "P 5.931 0.095 19.140", "P 1.914 4.110 19.140", "In 2.003 2.016 20.559", "In 6.019 6.033 20.559", "Ga 2.002 6.032 20.558", "Ga 6.018 2.016 20.558", "P 4.097 1.931 21.976", "P 0.081 5.945 21.976", "P 3.924 6.117 21.976", "P -0.092 2.100 21.976", "In -0.002 0.006 23.395", "In 4.012 4.024 23.395", "Ga 4.012 0.008 23.391", "Ga -0.005 4.022 23.392", "P 2.093 -0.081 24.811", "P 6.108 3.936 24.811", "P 5.933 0.088 24.809", "P 1.916 4.102 24.810", "In 2.009 2.010 26.233", "In 6.024 6.029 26.233", "Ga 2.007 6.026 26.224", "Ga 6.024 2.011 26.223", "P 4.107 1.921 27.649", "P 0.090 5.936 27.649", "P 3.925 6.110 27.648", "P -0.090 2.093 27.648", "In 0.003 -0.001 29.070", "In 4.018 4.015 29.071", "Al 4.018 -0.002 29.066", "Al 0.001 4.014 29.065", "P 2.102 -0.095 30.490", "P 6.117 3.923 30.490", "P 5.936 0.083 30.490", "P 1.918 4.098 30.490", "In 2.013 2.001 31.914", "In 6.028 6.019 31.915", "Al 2.011 6.017 31.911", "Al 6.028 2.003 31.911", "P 4.112 1.911 33.335", "P 0.095 5.926 33.335", "P 3.929 6.106 33.335", "P -0.086 2.091 33.335", "In 0.005 -0.007 34.757", "In 4.020 4.008 34.758", "Al 4.022 -0.008 34.756", "Al 0.004 4.008 34.757", "P 2.104 -0.099 36.179", "P 6.119 3.917 36.179", "P 5.939 0.081 36.179", "P 1.922 4.098 36.180", "In 2.014 1.999 37.602", "In 6.029 6.015 37.602", "Al 2.014 6.016 37.601", "Al 6.029 1.999 37.601", "P 4.112 1.910 39.024", "P 0.096 5.926 39.024", "P 3.931 6.107 39.024", "P -0.085 2.091 39.024", "In 0.004 -0.007 40.446", "In 4.019 4.009 40.446", "Al 4.021 -0.008 40.447", "Al 0.003 4.009 40.446", "P 2.103 -0.096 41.868", "P 6.117 3.920 41.868", "P 5.938 0.085 41.869", "P 1.921 4.101 41.868", "In 2.010 2.003 43.290", "In 6.026 6.019 43.291", "Al 2.010 6.019 43.290", "Al 6.027 2.003 43.291", "P 4.109 1.914 44.712", "P 0.092 5.930 44.712", "P 3.928 6.111 44.713", "P -0.088 2.096 44.714", "In 0.000 -0.004 46.135", "In 4.015 4.013 46.134", "Al 4.017 -0.002 46.135", "Al 0.000 4.014 46.135", "P 2.098 -0.090 47.557", "P 6.114 3.926 47.557", "P 5.935 0.091 47.558", "P 1.918 4.107 47.557", "In 2.007 2.008 48.979", "In 6.024 6.025 48.979", "Al 2.008 6.024 48.980", "Al 6.024 2.009 48.980", "P 4.106 1.918 50.401", "P 0.090 5.934 50.402", "P 3.926 6.117 50.402", "P -0.091 2.101 50.402", "In 0.000 0.001 51.822", "In 4.015 4.017 51.822", "Al 4.016 0.002 51.826", "Al -0.001 4.018 51.826", "P 2.096 -0.091 53.247", "P 6.112 3.926 53.247", "P 5.935 0.094 53.246", "P 1.919 4.109 53.246", "In 2.008 2.009 54.666", "In 6.023 6.026 54.666", "Al 2.007 6.025 54.671", "Al 6.024 2.010 54.672", "P 4.102 1.918 56.089", "P 0.085 5.933 56.088", "P 3.929 6.115 56.088", "P -0.087 2.098 56.088"], "doped": ["In -0.008 0.013 0.672", "In 4.008 4.029 0.672", "Ga 4.008 0.013 0.681", "Ga -0.008 4.029 0.681", "P 2.084 -0.073 2.089", "P 6.100 3.943 2.090", "P 5.932 0.102 2.089", "P 1.916 4.118 2.089", "In 2.002 2.022 3.499", "In 6.018 6.039 3.501", "Ga 2.002 6.039 3.503", "Ga 6.018 2.022 3.503", "P 4.095 1.937 4.914", "P 0.080 5.954 4.914", "P 3.924 6.127 4.914", "P -0.091 2.110 4.914", "In -0.003 0.016 6.327", "In 4.011 4.032 6.326", "Ga 4.012 0.016 6.328", "Ga -0.003 4.032 6.326", "P 2.090 -0.069 7.742", "P 6.106 3.947 7.736", "P 5.935 0.103 7.739", "P 1.918 4.119 7.739", "In 2.007 2.026 9.154", "In 6.023 6.039 9.149", "Ga 2.006 6.040 9.153", "Ga 6.023 2.027 9.150", "P 4.103 1.942 10.564", "P 0.083 5.954 10.565", "P 3.931 6.125 10.563", "P -0.089 2.114 10.565", "In -0.004 0.018 11.973", "In 4.019 4.034 11.981", "Ga 4.020 0.018 11.972", "Ga 0.000 4.035 11.981", "P 2.095 -0.067 13.375", "P 6.111 3.949 13.399", "P 5.938 0.104 13.392", "P 1.924 4.121 13.392", "In 2.012 2.018 14.793", "In 6.027 6.045 14.812", "Ga 2.012 6.053 14.794", "Ga 6.027 2.024 14.809", "P 4.098 1.934 16.216", "P 0.099 5.969 16.213", "P 3.925 6.141 16.216", "P -0.074 2.105 16.213", "In 0.005 0.021 17.646", "In 3.992 4.037 17.610", "Ga 4.018 0.022 17.646", "Ga 0.024 4.038 17.607", "P 2.096 -0.066 19.072", "P 6.114 3.954 18.967", "P 5.940 0.107 19.061", "P 1.923 4.119 19.059", "In 2.009 2.028 20.490", "In 6.028 5.999 20.421", "Ga 2.010 6.041 20.486", "Ga 6.031 2.082 20.413", "P 4.144 1.998 21.858", "P 0.058 5.924 21.875", "P 3.965 6.096 21.872", "P -0.117 2.156 21.864", "In -0.161 0.030 23.204", "In 4.005 4.040 23.370", "Ga 4.174 0.040 23.190", "Ga -0.022 4.035 23.355", "Bi 2.085 -0.068 24.790", "P 6.098 3.943 24.789", "P 5.928 0.100 24.783", "P 1.901 4.107 24.796", "In 1.973 2.171 26.387", "In 5.996 6.032 26.216", "Ga 1.964 5.868 26.380", "Ga 6.000 2.027 26.217", "P 4.118 1.945 27.707", "P 0.012 5.896 27.723", "P 3.935 6.072 27.710", "P -0.161 2.121 27.719", "In -0.022 -0.004 29.100", "In 4.046 4.009 29.167", "Al 3.999 -0.006 29.096", "Al -0.066 4.006 29.165", "P 2.079 -0.094 30.517", "P 6.098 3.923 30.620", "P 5.913 0.086 30.531", "P 1.900 4.098 30.528", "In 1.987 2.000 31.950", "In 6.004 6.045 31.986", "Al 1.987 6.020 31.945", "Al 6.003 1.983 31.984", "P 4.076 1.903 33.385", "P 0.081 5.935 33.382", "P 3.894 6.115 33.382", "P -0.102 2.084 33.386", "In -0.009 -0.006 34.810", "In 3.994 4.010 34.793", "Al 3.990 -0.007 34.807", "Al -0.016 4.011 34.794", "P 2.082 -0.094 36.232", "P 6.095 3.923 36.209", "P 5.916 0.086 36.215", "P 1.899 4.104 36.216", "In 1.990 2.010 37.639", "In 6.006 6.019 37.632", "Al 1.991 6.018 37.640", "Al 6.006 2.006 37.631", "P 4.091 1.918 39.052", "P 0.071 5.931 39.053", "P 3.910 6.112 39.054", "P -0.110 2.099 39.052", "In -0.018 0.000 40.468", "In 4.001 4.015 40.472", "Al 4.000 0.000 40.468", "Al -0.018 4.016 40.471", "P 2.081 -0.088 41.885", "P 6.098 3.928 41.890", "P 5.917 0.093 41.887", "P 1.901 4.108 41.887", "In 1.992 2.010 43.304", "In 6.008 6.027 43.305", "Al 1.992 6.027 43.303", "Al 6.008 2.010 43.305", "P 4.090 1.922 44.721", "P 0.075 5.938 44.721", "P 3.909 6.119 44.721", "P -0.106 2.103 44.722", "In -0.015 0.004 46.139", "In 4.001 4.021 46.138", "Al 4.001 0.005 46.139", "Al -0.015 4.021 46.138", "P 2.084 -0.084 47.556", "P 6.100 3.932 47.555", "P 5.919 0.097 47.556", "P 1.903 4.113 47.556", "In 1.995 2.015 48.973", "In 6.011 6.031 48.972", "Al 1.995 6.031 48.973", "Al 6.011 2.015 48.973", "P 4.093 1.926 50.390", "P 0.077 5.942 50.390", "P 3.913 6.124 50.390", "P -0.103 2.108 50.390", "In -0.012 0.009 51.805", "In 4.004 4.025 51.806", "Al 4.004 0.009 51.809", "Al -0.012 4.025 51.809", "P 2.085 -0.081 53.225", "P 6.101 3.935 53.225", "P 5.924 0.103 53.225", "P 1.908 4.118 53.225", "In 1.998 2.019 54.639", "In 6.014 6.035 54.639", "Al 1.998 6.035 54.644", "Al 6.014 2.019 54.644", "P 4.093 1.930 56.056", "P 0.077 5.946 56.056", "P 3.920 6.127 56.056", "P -0.096 2.111 56.056"]}, "run_times": ["r²SCAN relaxation in our DFT code, 19 runs (160 atoms): 151 to 422 s each on 16 vCPUs (AMD EPYC, Intel Xeon).", "search of the dopant's sites with the learned potential PET-MAD (160 atoms): 130 s on 16 vCPUs (Intel Xeon).", "r²SCAN single point in our DFT code, 11 runs (160 to 320 atoms): 246 to 597 s each on 32 vCPUs (AMD EPYC).", "HSE06 single point in our DFT code, 9 runs (160 atoms): 97 to 234 s each on 32 vCPUs (AMD EPYC).", "r²SCAN single point in our DFT code, 10 runs (160 atoms): 44 to 111 s each on 16 vCPUs (AMD EPYC).", "HSE06 single point in our DFT code (160 atoms): 191 s on 16 vCPUs (AMD EPYC).", "r²SCAN relaxation in our DFT code, 4 runs (320 atoms): 130 to 244 s each on 32 vCPUs (AMD EPYC, Intel Xeon).", "r²SCAN band edges of a bulk crystal in our DFT code, 4 runs (8 atoms): 6 to 13 s each on 16 vCPUs (AMD EPYC).", "HSE06 band edges of a bulk crystal in our DFT code, 2 runs (8 atoms): 25 to 29 s each on 16 vCPUs (AMD EPYC)."]}